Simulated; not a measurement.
{"formula": "La2NiSn2", "space_group": "C2/m", "property": "relaxed structure and formation energy", "method": {"name": "r²SCAN", "program": "dft", "known_error": "On alloys and other crystals with few anions or none in our tests, it missed measured formation enthalpies by 0.05 eV per atom and volumes by 1.5% on average. Its competing phases and elements may have used any of our builds. Put on one zero, their energies agreed within 0.13 meV per atom in nine of ten, but about one magnetic run in fifty ended in another state."}, "notes": ["A learned potential took the relaxation's first steps, and DFT finished it. No distortion of lower symmetry was looked for, except any that an order of spins or orbitals brings, so the crystal may be unstable against one.", "The values with spin–orbit coupling rest on a further run, with no atom moved. All the others leave it out.", "The hull is built from a list of measured and predicted phases of these elements, in the same method. Most of those were relaxed by a learned potential and then loosely by DFT, which in a few left the potential's cell as it was.", "In our tests the cohesive energies of 22 transition metals missed by 0.4 eV per atom on average, and a compound carries its elements' errors in proportion.", "The states at the Fermi level are averaged over about 0.1 eV.", "A label such as La1 counts that element's sites, in the structure's order.", "The formation energy is relative to double hcp La, ferromagnetic fcc Ni and grey Sn.", "Our list of phases has no other structure of this formula, so none was compared.", "r²SCAN puts grey tin, the reference for Sn, about 0.1 eV per atom too far below white tin, the metal (against the real difference in Mehl et al., arXiv:2010.07168). So a metal's formation energy can be about 0.1 eV too high for each Sn atom, as our fit to measured intermetallics also finds, with a wide scatter. That changes its energy above the hull only where elemental Sn is a competing phase."], "structure": {"cell": {"a": 11.703, "b": 4.461, "c": 11.912, "beta": 117.7}, "sites": [["La", "4i", 0.0915, 0, 0.3898], ["La", "4i", 0.298, 0, 0.8556], ["Ni", "4i", 0.4443, 0, 0.1983], ["Sn", "4i", 0.0488, 0, 0.9095], ["Sn", "4i", 0.3737, 0, 0.3782]], "relaxed_in": "r²SCAN", "before_relaxation": {"source": "a calculated one from the Alexandria database", "space_group": "C2/m", "cell": {"a": 11.698, "b": 4.463, "c": 12.01, "beta": 118.27}, "sites": [["La", "4i", 0.0892, 0, 0.3899], ["La", "4i", 0.2976, 0, 0.8547], ["Ni", "4i", 0.4362, 0, 0.1966], ["Sn", "4i", 0.049, 0, 0.9097], ["Sn", "4i", 0.3695, 0, 0.3786]]}}, "values": {"formation_energy_eV_per_atom": -0.731, "energy_above_hull_meV_per_atom": 31, "cohesive_energy_eV_per_atom": 4.54, "band_gap_eV": 0.0, "states_at_fermi_level_per_eV_per_atom": 0.57, "unenhanced_sommerfeld_coefficient_mJ_per_K2_per_mol_of_atoms": 1.34, "density_g_per_cm3": 6.92, "volume_Å3_per_atom": 27.53, "magnetic_order": "none", "formation_energy_with_spin_orbit_eV_per_atom": -0.735, "band_gap_with_spin_orbit_eV": 0.0, "states_at_fermi_level_with_spin_orbit_per_eV_per_atom": 0.58, "dimensions_of_bonding": 3, "is_polar": false, "nearest_neighbours_Å": {"Ni–Sn": 2.59, "La–Ni": 3.08, "La–Sn": 3.16}, "neighbours": {"La1": "2 Ni at 3.08 Å and 6 Sn at 3.16 to 3.43 Å", "La2": "7 Sn at 3.26 to 3.50 Å and 4 Ni (1 at 3.36, 2 at 3.43 and 1 at 3.62 Å)", "Ni": "3 Sn (2 at 2.59 and 1 at 2.63 Å) and 6 La at 3.08 to 3.62 Å", "Sn1": "2 Ni at 2.59 Å (119° apart), 1 Sn at 2.87 Å and 6 La at 3.16 to 3.50 Å", "Sn2": "1 Ni at 2.63 Å, 1 Sn at 3.03 Å and 7 La at 3.34 to 3.43 Å"}, "lowest_mixture_of_other_formulas": [{"formula": "La4Ni2Sn5", "space_group": "C2/m", "share_of_atoms": 0.622, "formation_energy_eV_per_atom": -0.776, "structure_is_by_analogy": true}, {"formula": "La4Sn3", "space_group": "I-43d", "share_of_atoms": 0.274, "formation_energy_eV_per_atom": -0.931, "structure_is_by_analogy": true}, {"formula": "LaNi5", "space_group": "P6/mmm", "share_of_atoms": 0.104, "formation_energy_eV_per_atom": -0.235, "structure_is_from": "the Materials Project"}], "energy_above_that_mixture_meV_per_atom": 31}, "notes_on_the_results": {"notes": ["No lower state came from starting with parallel or opposed spins."]}, "run_times": {"relaxation_and_ground_state": ["The learned potential PET-OMat, first guess at the structure, which DFT may not use (10 atoms): 10 s on 4 vCPUs (AMD EPYC).", "r²SCAN single point, 5 runs (10 atoms): from 13 s (128 k-points, light settings) to 28 s (40 k-points, spin-polarised) on 4 vCPUs (AMD EPYC), summing to 91 s.", "r²SCAN single point, 9 runs: from 11 s (10 atoms, 135 k-points, spin-polarised, light settings) to 30 s (20 atoms, 64 k-points, spin-polarised, light settings) on 16 vCPUs (AMD EPYC), summing to 2.8 min.", "r²SCAN relaxation (10 atoms, 180 k-points, 6 steps): 19 s on 16 vCPUs (AMD EPYC).", "r²SCAN single point with band energies (10 atoms, 200 k-points, bands at 277 k-points): 27 s on 16 vCPUs (AMD EPYC).", "r²SCAN single point with density of states (10 atoms, 100 k-points, 800-point k-mesh for the density of states): 16 s on 16 vCPUs (AMD EPYC).", "r²SCAN+SOC single point with density of states (10 atoms, 100 k-points, 800-point k-mesh for the density of states): 75 s on 16 vCPUs (AMD EPYC).", "Together these used 88 vCPU-minutes."]}}